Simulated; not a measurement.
{"material": "amorphous Y₀.₉La₀.₁O₁.₅ on 4H-SiC", "family": "amorphous insulators on GaN and silicon carbide", "design": {"channel": "4H-SiC", "host": "Y", "guest": "La", "share": 0.1, "nitrogen": 0}, "what": "one periodic stack of partly crystallised Y₀.₉La₀.₁O₁.₅ and 4H-SiC(0001), with two interfaces", "formula": "La4Y32C120H24O66Si120", "method": "Quenched from the melt with the learned potential PET-MAD, and partly relaxed in r²SCAN with the channel's inner planes held. The barriers use this stack's line-up, HSE06 edges for the channel, and dielectric-dependent PBE0 edges for the vibrating glass. The channel is two mirrored halves, whose backs are capped with hydrogen and face each other across a gap.", "check_against_measurements": {"summary": "Barriers for holes were compared with 18 photoemission values from three groups, mostly of simple oxides on GaN. A change of insulator within one group's values was 0.63 eV off, against 1.03 eV for predicting no change, but among the metal oxides alone it was hardly better than predicting no change. Barriers for electrons failed the same check (1.6 eV off, no better than no change), and oxynitrides, the interface's own dipole and the other properties are unchecked.", "properties": {"barrier for holes": {"bar": "missed, with an error in a change of 0.63 eV, where 0.5 was allowed and predicting no change gives 1.03", "least_change_taken_as_resolved": "0.65 eV"}}, "failed": {"barrier for electrons": "an error in a change of 1.63 eV, against a bar of 0.50 and 1.60 for predicting no change"}}, "known_limit": "Against 12 measured cases on GaN and SiC, ten of this method's conduction edges were within about 0.8 eV, as often high as low. MgO's was about 3 eV too low, and that of an oxide of Al and Ti 1.5 eV too high. So a change in the barrier for electrons between insulators was no better than predicting none.", "caveats": ["By our own rule, a cell is partly crystallised if its cations' strongest Bragg peak is over half a perfect crystal's. Glassy ones have 0.15 to 0.4 of it, and some lie between.", "The hybrid's gaps of these glasses can miss those of real films by about 2 eV either way. Silica's is 9.9 eV against a measured 8.9 (Afanas'ev and Stesmans, 2000), and MgO's barriers on GaN are 2.3 eV for holes and 0.1 for electrons, against a measured 1.2 and 2.8 (Supardan and colleagues, 2019)."], "caution": "Some of these results are doubtful; see the notes after them.", "quench_ps": 13.8, "partly_crystallised": true, "strongest_bragg_peak_of_the_cations": 0.517, "barriers_ev": {"electrons": -0.685, "holes": 3.111}, "r2scan_gap_at_one_k_point_ev": 1.909, "largest_force_left_ev_angstrom": 0.072, "structure_from_learned_potential": {"lattice_angstrom": [[9.228, 5.328, 0.0], [-9.228, 5.328, 0.0], [0.0, 0.0, 45.291]], "sites_fractional": [["Si", 0.0024, 0.5045, 0.6036], ["Si", 0.1661, 0.8346, 0.6046], ["Si", 0.0026, 0.9987, 0.6065], ["Si", 0.1579, 0.3282, 0.6055], ["Si", 0.3327, 0.6641, 0.6074], ["Si", 0.3368, 0.1728, 0.6049], ["Si", 0.5027, 0.5002, 0.6057], ["Si", 0.6665, 0.8341, 0.6062], ["Si", 0.4944, 0.9992, 0.605], ["Si", 0.6738, 0.332, 0.6041], ["Si", 0.8311, 0.6642, 0.6064], ["Si", 0.8297, 0.1621, 0.6049], ["C", 0.1708, 0.6694, 0.5911], ["C", 0.331, 0.0022, 0.5908], ["C", 0.1657, 0.1664, 0.5915], ["C", 0.3312, 0.4967, 0.5927], ["C", 0.4983, 0.8314, 0.5924], ["C", 0.5058, 0.336, 0.5913], ["C", 0.6665, 0.6678, 0.5919], ["C", 0.8349, 0.9983, 0.5919], ["C", 0.6648, 0.1622, 0.5905], ["C", 0.8353, 0.5023, 0.5905], ["C", 0.9978, 0.8311, 0.5917], ["C", 0.9953, 0.3321, 0.5911], ["Si", 0.168, 0.6675, 0.5496], ["Si", 0.3328, 0.0004, 0.5495], ["Si", 0.1662, 0.1664, 0.5498], ["Si", 0.333, 0.4995, 0.5503], ["Si", 0.4994, 0.8325, 0.5502], ["Si", 0.501, 0.3339, 0.5496], ["Si", 0.6667, 0.667, 0.5499], ["Si", 0.8336, 0.9995, 0.5499], ["Si", 0.6662, 0.1657, 0.5493], ["Si", 0.8336, 0.5008, 0.5493], ["Si", 0.9993, 0.8328, 0.5499], ["Si", 0.999, 0.3328, 0.5495], ["C", 0.1667, 0.5, 0.5357], ["C", 0.3333, 0.8333, 0.5357], ["C", 0.1667, 1.0, 0.5357], ["C", 0.3333, 0.3333, 0.5357], ["C", 0.5, 0.6667, 0.5357], ["C", 0.5, 0.1667, 0.5357], ["C", 0.6667, 0.5, 0.5357], ["C", 0.8333, 0.8333, 0.5357], ["C", 0.6667, 1.0, 0.5357], ["C", 0.8333, 0.3333, 0.5357], ["C", 0.0, 0.6667, 0.5357], ["C", 0.0, 0.1667, 0.5357], ["Si", 0.1667, 0.5, 0.4939], ["Si", 0.3333, 0.8333, 0.4939], ["Si", 0.1667, 1.0, 0.4939], ["Si", 0.3333, 0.3333, 0.4939], ["Si", 0.5, 0.6667, 0.4939], ["Si", 0.5, 0.1667, 0.4939], ["Si", 0.6667, 0.5, 0.4939], ["Si", 0.8333, 0.8333, 0.4939], ["Si", 0.6667, 1.0, 0.4939], ["Si", 0.8333, 0.3333, 0.4939], ["Si", 0.0, 0.6667, 0.4939], ["Si", 0.0, 0.1667, 0.4939], ["C", 0.1667, 0.6667, 0.48], ["C", 0.3333, 0.0, 0.48], ["C", 0.1667, 0.1667, 0.48], ["C", 0.3333, 0.5, 0.48], ["C", 0.5, 0.8333, 0.48], ["C", 0.5, 0.3333, 0.48], ["C", 0.6667, 0.6667, 0.48], ["C", 0.8333, 0.0, 0.48], ["C", 0.6667, 0.1667, 0.48], ["C", 0.8333, 0.5, 0.48], ["C", 0.0, 0.8333, 0.48], ["C", 0.0, 0.3333, 0.48], ["Si", 0.1667, 0.6667, 0.4383], ["Si", 0.3333, 0.0, 0.4383], ["Si", 0.1667, 0.1667, 0.4383], ["Si", 0.3333, 0.5, 0.4383], ["Si", 0.5, 0.8333, 0.4383], ["Si", 0.5, 0.3333, 0.4383], ["Si", 0.6667, 0.6667, 0.4383], ["Si", 0.8333, 0.0, 0.4383], ["Si", 0.6667, 0.1667, 0.4383], ["Si", 0.8333, 0.5, 0.4383], ["Si", 0.0, 0.8333, 0.4383], ["Si", 0.0, 0.3333, 0.4383], ["C", 1.0, 0.5, 0.4245], ["C", 0.1667, 0.8333, 0.4245], ["C", 0.0, 0.0, 0.4245], ["C", 0.1667, 0.3333, 0.4245], ["C", 0.3333, 0.6667, 0.4245], ["C", 0.3333, 0.1667, 0.4245], ["C", 0.5, 0.5, 0.4245], ["C", 0.6667, 0.8333, 0.4245], ["C", 0.5, 1.0, 0.4245], ["C", 0.6667, 0.3333, 0.4245], ["C", 0.8333, 0.6667, 0.4245], ["C", 0.8333, 0.1667, 0.4245], ["Si", 1.0, 0.5, 0.3827], ["Si", 0.1667, 0.8333, 0.3827], ["Si", 0.0, 0.0, 0.3827], ["Si", 0.1667, 0.3333, 0.3827], ["Si", 0.3333, 0.6667, 0.3827], ["Si", 0.3333, 0.1667, 0.3827], ["Si", 0.5, 0.5, 0.3827], ["Si", 0.6667, 0.8333, 0.3827], ["Si", 0.5, 1.0, 0.3827], ["Si", 0.6667, 0.3333, 0.3827], ["Si", 0.8333, 0.6667, 0.3827], ["Si", 0.8333, 0.1667, 0.3827], ["C", 0.1667, 0.6667, 0.3688], ["C", 0.3333, 0.0, 0.3688], ["C", 0.1667, 0.1667, 0.3688], ["C", 0.3333, 0.5, 0.3688], ["C", 0.5, 0.8333, 0.3688], ["C", 0.5, 0.3333, 0.3688], ["C", 0.6667, 0.6667, 0.3688], ["C", 0.8333, 0.0, 0.3688], ["C", 0.6667, 0.1667, 0.3688], ["C", 0.8333, 0.5, 0.3688], ["C", 0.0, 0.8333, 0.3688], ["C", 0.0, 0.3333, 0.3688], ["H", 0.1667, 0.6667, 0.3451], ["H", 0.3333, 0.0, 0.3451], ["H", 0.1667, 0.1667, 0.3451], ["H", 0.3333, 0.5, 0.3451], ["H", 0.5, 0.8333, 0.3451], ["H", 0.5, 0.3333, 0.3451], ["H", 0.6667, 0.6667, 0.3451], ["H", 0.8333, 0.0, 0.3451], ["H", 0.6667, 0.1667, 0.3451], ["H", 0.8333, 0.5, 0.3451], ["H", 0.0, 0.8333, 0.3451], ["H", 0.0, 0.3333, 0.3451], ["Si", 0.0025, 0.5062, 0.001], ["Si", 0.1678, 0.8377, 0.0002], ["Si", 0.0015, 0.0083, 1.0], ["Si", 0.168, 0.3369, 0.9993], ["Si", 0.3369, 0.6712, 0.9991], ["Si", 0.3292, 0.1675, 1.0], ["Si", 0.4993, 0.5028, 0.0003], ["Si", 0.6705, 0.8391, 0.9992], ["Si", 0.5009, 0.0031, 0.0001], ["Si", 0.6663, 0.3374, 0.9992], ["Si", 0.8356, 0.6737, 0.9999], ["Si", 0.8375, 0.1736, 0.9992], ["C", 0.1706, 0.6718, 0.0138], ["C", 0.3344, 0.0031, 0.014], ["C", 0.1668, 0.1716, 0.0143], ["C", 0.3335, 0.504, 0.0135], ["C", 0.5017, 0.8364, 0.0135], ["C", 0.4996, 0.3352, 0.0134], ["C", 0.6675, 0.6701, 0.0136], ["C", 0.8346, 0.0056, 0.0137], ["C", 0.6684, 0.1714, 0.013], ["C", 0.8328, 0.5039, 0.0134], ["C", 0.0014, 0.8393, 0.0137], ["C", 0.0027, 0.3385, 0.0139], ["Si", 0.1679, 0.6676, 0.0555], ["Si", 0.3335, 0.0004, 0.0556], ["Si", 0.1665, 0.1675, 0.0557], ["Si", 0.3331, 0.5007, 0.0554], ["Si", 0.5001, 0.8336, 0.0553], ["Si", 0.5, 0.3335, 0.0553], ["Si", 0.6669, 0.6674, 0.0554], ["Si", 0.8335, 0.001, 0.0554], ["Si", 0.667, 0.1676, 0.0552], ["Si", 0.8327, 0.5004, 0.0554], ["Si", 0.0002, 0.8345, 0.0554], ["Si", 0.0006, 0.3339, 0.0555], ["C", 0.1667, 0.5, 0.0694], ["C", 0.3333, 0.8333, 0.0694], ["C", 0.1667, 1.0, 0.0694], ["C", 0.3333, 0.3333, 0.0694], ["C", 0.5, 0.6667, 0.0694], ["C", 0.5, 0.1667, 0.0694], ["C", 0.6667, 0.5, 0.0694], ["C", 0.8333, 0.8333, 0.0694], ["C", 0.6667, 1.0, 0.0694], ["C", 0.8333, 0.3333, 0.0694], ["C", 0.0, 0.6667, 0.0694], ["C", 0.0, 0.1667, 0.0694], ["Si", 0.1667, 0.5, 0.1112], ["Si", 0.3333, 0.8333, 0.1112], ["Si", 0.1667, 1.0, 0.1112], ["Si", 0.3333, 0.3333, 0.1112], ["Si", 0.5, 0.6667, 0.1112], ["Si", 0.5, 0.1667, 0.1112], ["Si", 0.6667, 0.5, 0.1112], ["Si", 0.8333, 0.8333, 0.1112], ["Si", 0.6667, 1.0, 0.1112], ["Si", 0.8333, 0.3333, 0.1112], ["Si", 0.0, 0.6667, 0.1112], ["Si", 0.0, 0.1667, 0.1112], ["C", 0.1667, 0.6667, 0.1251], ["C", 0.3333, 0.0, 0.1251], ["C", 0.1667, 0.1667, 0.1251], ["C", 0.3333, 0.5, 0.1251], ["C", 0.5, 0.8333, 0.1251], ["C", 0.5, 0.3333, 0.1251], ["C", 0.6667, 0.6667, 0.1251], ["C", 0.8333, 0.0, 0.1251], ["C", 0.6667, 0.1667, 0.1251], ["C", 0.8333, 0.5, 0.1251], ["C", 0.0, 0.8333, 0.1251], ["C", 0.0, 0.3333, 0.1251], ["Si", 0.1667, 0.6667, 0.1668], ["Si", 0.3333, 0.0, 0.1668], ["Si", 0.1667, 0.1667, 0.1668], ["Si", 0.3333, 0.5, 0.1668], ["Si", 0.5, 0.8333, 0.1668], ["Si", 0.5, 0.3333, 0.1668], ["Si", 0.6667, 0.6667, 0.1668], ["Si", 0.8333, 0.0, 0.1668], ["Si", 0.6667, 0.1667, 0.1668], ["Si", 0.8333, 0.5, 0.1668], ["Si", 0.0, 0.8333, 0.1668], ["Si", 0.0, 0.3333, 0.1668], ["C", 1.0, 0.5, 0.1806], ["C", 0.1667, 0.8333, 0.1806], ["C", 0.0, 0.0, 0.1806], ["C", 0.1667, 0.3333, 0.1806], ["C", 0.3333, 0.6667, 0.1806], ["C", 0.3333, 0.1667, 0.1806], ["C", 0.5, 0.5, 0.1806], ["C", 0.6667, 0.8333, 0.1806], ["C", 0.5, 1.0, 0.1806], ["C", 0.6667, 0.3333, 0.1806], ["C", 0.8333, 0.6667, 0.1806], ["C", 0.8333, 0.1667, 0.1806], ["Si", 1.0, 0.5, 0.2224], ["Si", 0.1667, 0.8333, 0.2224], ["Si", 0.0, 0.0, 0.2224], ["Si", 0.1667, 0.3333, 0.2224], ["Si", 0.3333, 0.6667, 0.2224], ["Si", 0.3333, 0.1667, 0.2224], ["Si", 0.5, 0.5, 0.2224], ["Si", 0.6667, 0.8333, 0.2224], ["Si", 0.5, 1.0, 0.2224], ["Si", 0.6667, 0.3333, 0.2224], ["Si", 0.8333, 0.6667, 0.2224], ["Si", 0.8333, 0.1667, 0.2224], ["C", 0.1667, 0.6667, 0.2363], ["C", 0.3333, 0.0, 0.2363], ["C", 0.1667, 0.1667, 0.2363], ["C", 0.3333, 0.5, 0.2363], ["C", 0.5, 0.8333, 0.2363], ["C", 0.5, 0.3333, 0.2363], ["C", 0.6667, 0.6667, 0.2363], ["C", 0.8333, 0.0, 0.2363], ["C", 0.6667, 0.1667, 0.2363], ["C", 0.8333, 0.5, 0.2363], ["C", 0.0, 0.8333, 0.2363], ["C", 0.0, 0.3333, 0.2363], ["H", 0.1667, 0.6667, 0.2599], ["H", 0.3333, 0.0, 0.2599], ["H", 0.1667, 0.1667, 0.2599], ["H", 0.3333, 0.5, 0.2599], ["H", 0.5, 0.8333, 0.2599], ["H", 0.5, 0.3333, 0.2599], ["H", 0.6667, 0.6667, 0.2599], ["H", 0.8333, 0.0, 0.2599], ["H", 0.6667, 0.1667, 0.2599], ["H", 0.8333, 0.5, 0.2599], ["H", 0.0, 0.8333, 0.2599], ["H", 0.0, 0.3333, 0.2599], ["Y", 0.8311, 0.8263, 0.6725], ["O", 0.4511, 0.3371, 0.7984], ["O", 0.822, 0.1529, 0.6414], ["O", 0.1657, 0.8373, 0.641], ["Y", 0.331, 0.4768, 0.9299], ["O", 0.9721, 0.9903, 0.9009], ["O", 0.2928, 0.8913, 0.6975], ["Y", 0.8176, 0.7914, 0.8086], ["O", 0.3171, 0.1575, 0.9644], ["O", 0.3743, 0.5064, 0.75], ["O", 0.2095, 0.3061, 0.8929], ["O", 0.9441, 0.3341, 0.8462], ["Y", 0.3088, 0.8779, 0.871], ["O", 0.4972, 0.3514, 0.9103], ["La", 0.7069, 0.1514, 0.8629], ["O", 0.3145, 0.8923, 0.7976], ["Y", 0.5396, 0.923, 0.8002], ["O", 0.3245, 0.6507, 0.6442], ["O", 0.8377, 0.8172, 0.7591], ["O", 0.1668, 0.2299, 0.8224], ["Y", 0.1526, 0.4704, 0.8679], ["O", 0.0046, 0.517, 0.9652], ["O", 0.1118, 0.6543, 0.8511], ["Y", 0.8584, 0.5653, 0.8595], ["O", 0.2922, 0.0781, 0.8531], ["O", 0.5643, 0.666, 0.911], ["Y", 0.6653, 0.5498, 0.9319], ["O", 0.9718, 0.241, 0.753], ["O", 0.5179, 0.8947, 0.7498], ["Y", 0.369, 0.4964, 0.8001], ["O", 0.6731, 0.8449, 0.9636], ["Y", 0.2148, 0.0213, 0.6707], ["O", 0.6947, 0.4162, 0.7498], ["Y", 0.1462, 0.4762, 0.7443], ["O", 0.3425, 0.1892, 0.6406], ["O", 0.9232, 0.5376, 0.6963], ["Y", 0.6369, 0.0045, 0.6695], ["O", 0.0136, 0.5186, 0.6395], ["La", 0.4187, 0.325, 0.8633], ["O", 0.8592, 0.0101, 0.8272], ["Y", 0.4229, 0.3066, 0.7439], ["O", 0.1558, 0.4776, 0.6957], ["Y", 0.9276, 0.3465, 0.6702], ["O", 0.4726, 0.134, 0.7566], ["Y", 0.9708, 0.2371, 0.8062], ["O", 0.7355, 0.6813, 0.8524], ["O", 0.7008, 0.6462, 0.7076], ["Y", 0.9805, 0.0264, 0.7372], ["O", 0.3431, 0.6743, 0.9615], ["O", 0.1725, 0.3365, 0.963], ["La", 0.7029, 0.1672, 0.742], ["O", 0.8395, 0.6836, 0.9635], ["O", 0.6644, 0.3514, 0.8487], ["Y", 0.3149, 0.9081, 0.7441], ["O", 0.8514, 0.1905, 0.9634], ["O", 0.8203, 0.1789, 0.905], ["O", 0.1564, 0.492, 0.7948], ["O", 0.6639, 0.3389, 0.9617], ["Y", 0.6155, 0.7491, 0.7407], ["Y", 0.1029, 0.6821, 0.8033], ["Y", 0.6713, 0.3614, 0.7989], ["O", 0.2, 0.1065, 0.7563], ["O", 0.3868, 0.3122, 0.6975], ["O", 0.8176, 0.6569, 0.6426], ["O", 0.1501, 0.8338, 0.9045], ["O", 0.7113, 0.1672, 0.7987], ["O", 0.4838, 0.9989, 0.6406], ["Y", 0.2608, 0.083, 0.8023], ["O", 0.4924, 0.4992, 0.9643], ["La", 0.6436, 0.432, 0.6752], ["Y", 0.5573, 0.7207, 0.8651], ["O", 0.7528, 0.9449, 0.7096], ["O", 0.5071, 0.5009, 0.6421], ["Y", 0.8756, 0.6271, 0.7341], ["O", 0.1617, 0.8333, 0.9642], ["Y", 0.0539, 0.0448, 0.8562], ["O", 0.7177, 0.2118, 0.6942], ["O", 0.4964, 0.0263, 0.901], ["Y", 0.0064, 0.8613, 0.9344], ["Y", 0.1663, 0.6821, 0.6727], ["O", 0.0237, 0.9189, 0.7026], ["O", 0.3411, 0.7051, 0.8986], ["Y", 0.3138, 0.4399, 0.6687], ["Y", 0.5337, 0.8603, 0.9325], ["O", 0.0042, 0.0201, 0.9638], ["O", 0.1088, 0.674, 0.752], ["O", 0.1341, 0.3196, 0.6416], ["O", 0.5243, 0.899, 0.848], ["O", 0.0841, 0.4499, 0.9144], ["O", 0.3775, 0.5276, 0.8484], ["O", 0.6725, 0.8455, 0.6429], ["Y", 0.4684, 0.1593, 0.9353], ["Y", 0.1658, 0.6724, 0.9324], ["O", 0.0517, 0.8934, 0.8186], ["O", 0.5007, 0.0027, 0.9637], ["O", 0.8602, 0.5839, 0.8057], ["O", 0.5725, 0.7285, 0.7954], ["Y", 0.0064, 0.1761, 0.9283], ["Y", 0.8564, 0.3633, 0.9331], ["O", 0.8455, 0.5421, 0.9076], ["O", 0.7009, 0.3329, 0.6394], ["O", 0.0111, 0.9907, 0.6428]]}, "structure_after_r2scan": {"lattice_angstrom": [[9.228, 5.328, 0.0], [-9.228, 5.328, 0.0], [0.0, 0.0, 45.291]], "sites_fractional": [["Si", 0.0012, 0.5024, 0.6033], ["Si", 0.165, 0.8322, 0.6044], ["Si", 0.0021, 0.9968, 0.6064], ["Si", 0.1566, 0.326, 0.6052], ["Si", 0.3325, 0.6623, 0.6072], ["Si", 0.3355, 0.171, 0.6049], ["Si", 0.5021, 0.4985, 0.6055], ["Si", 0.6664, 0.8323, 0.6059], ["Si", 0.4936, 0.9979, 0.6049], ["Si", 0.673, 0.3302, 0.6039], ["Si", 0.8303, 0.662, 0.606], ["Si", 0.8288, 0.16, 0.6045], ["C", 0.1702, 0.6676, 0.5912], ["C", 0.3301, 0.0005, 0.591], ["C", 0.1648, 0.1648, 0.5915], ["C", 0.3306, 0.4948, 0.5928], ["C", 0.4981, 0.8304, 0.5925], ["C", 0.5048, 0.3341, 0.5914], ["C", 0.6657, 0.6661, 0.5918], ["C", 0.8347, 0.9969, 0.5919], ["C", 0.6639, 0.1607, 0.5905], ["C", 0.8343, 0.5005, 0.5904], ["C", 0.9972, 0.8293, 0.5917], ["C", 0.9946, 0.3305, 0.591], ["Si", 0.168, 0.6673, 0.5495], ["Si", 0.3327, 0.0002, 0.5495], ["Si", 0.166, 0.1659, 0.5497], ["Si", 0.3328, 0.4991, 0.5502], ["Si", 0.4994, 0.8323, 0.5501], ["Si", 0.501, 0.3336, 0.5496], ["Si", 0.6666, 0.6667, 0.5499], ["Si", 0.8337, 0.9992, 0.5498], ["Si", 0.666, 0.1654, 0.5492], ["Si", 0.8335, 0.5006, 0.5492], ["Si", 0.9991, 0.8325, 0.5498], ["Si", 0.9987, 0.3324, 0.5493], ["C", 0.1667, 0.5, 0.5357], ["C", 0.3333, 0.8333, 0.5357], ["C", 0.1667, 1.0, 0.5357], ["C", 0.3333, 0.3333, 0.5357], ["C", 0.5, 0.6667, 0.5357], ["C", 0.5, 0.1667, 0.5357], ["C", 0.6667, 0.5, 0.5357], ["C", 0.8333, 0.8333, 0.5357], ["C", 0.6667, 1.0, 0.5357], ["C", 0.8333, 0.3333, 0.5357], ["C", 0.0, 0.6667, 0.5357], ["C", 0.0, 0.1667, 0.5357], ["Si", 0.1667, 0.5, 0.4939], ["Si", 0.3333, 0.8333, 0.4939], ["Si", 0.1667, 1.0, 0.4939], ["Si", 0.3333, 0.3333, 0.4939], ["Si", 0.5, 0.6667, 0.4939], ["Si", 0.5, 0.1667, 0.4939], ["Si", 0.6667, 0.5, 0.4939], ["Si", 0.8333, 0.8333, 0.4939], ["Si", 0.6667, 1.0, 0.4939], ["Si", 0.8333, 0.3333, 0.4939], ["Si", 0.0, 0.6667, 0.4939], ["Si", 0.0, 0.1667, 0.4939], ["C", 0.1667, 0.6667, 0.48], ["C", 0.3333, 0.0, 0.48], ["C", 0.1667, 0.1667, 0.48], ["C", 0.3333, 0.5, 0.48], ["C", 0.5, 0.8333, 0.48], ["C", 0.5, 0.3333, 0.48], ["C", 0.6667, 0.6667, 0.48], ["C", 0.8333, 0.0, 0.48], ["C", 0.6667, 0.1667, 0.48], ["C", 0.8333, 0.5, 0.48], ["C", 0.0, 0.8333, 0.48], ["C", 0.0, 0.3333, 0.48], ["Si", 0.1667, 0.6667, 0.4383], ["Si", 0.3333, 0.0, 0.4383], ["Si", 0.1667, 0.1667, 0.4383], ["Si", 0.3333, 0.5, 0.4383], ["Si", 0.5, 0.8333, 0.4383], ["Si", 0.5, 0.3333, 0.4383], ["Si", 0.6667, 0.6667, 0.4383], ["Si", 0.8333, 0.0, 0.4383], ["Si", 0.6667, 0.1667, 0.4383], ["Si", 0.8333, 0.5, 0.4383], ["Si", 0.0, 0.8333, 0.4383], ["Si", 0.0, 0.3333, 0.4383], ["C", 1.0, 0.5, 0.4245], ["C", 0.1667, 0.8333, 0.4245], ["C", 0.0, 0.0, 0.4245], ["C", 0.1667, 0.3333, 0.4245], ["C", 0.3333, 0.6667, 0.4245], ["C", 0.3333, 0.1667, 0.4245], ["C", 0.5, 0.5, 0.4245], ["C", 0.6667, 0.8333, 0.4245], ["C", 0.5, 1.0, 0.4245], ["C", 0.6667, 0.3333, 0.4245], ["C", 0.8333, 0.6667, 0.4245], ["C", 0.8333, 0.1667, 0.4245], ["Si", 1.0, 0.5, 0.3827], ["Si", 0.1667, 0.8333, 0.3827], ["Si", 0.0, 0.0, 0.3827], ["Si", 0.1667, 0.3333, 0.3827], ["Si", 0.3333, 0.6667, 0.3827], ["Si", 0.3333, 0.1667, 0.3827], ["Si", 0.5, 0.5, 0.3827], ["Si", 0.6667, 0.8333, 0.3827], ["Si", 0.5, 1.0, 0.3827], ["Si", 0.6667, 0.3333, 0.3827], ["Si", 0.8333, 0.6667, 0.3827], ["Si", 0.8333, 0.1667, 0.3827], ["C", 0.1667, 0.6667, 0.3688], ["C", 0.3333, 0.0, 0.3688], ["C", 0.1667, 0.1667, 0.3688], ["C", 0.3333, 0.5, 0.3688], ["C", 0.5, 0.8333, 0.3688], ["C", 0.5, 0.3333, 0.3688], ["C", 0.6667, 0.6667, 0.3688], ["C", 0.8333, 0.0, 0.3688], ["C", 0.6667, 0.1667, 0.3688], ["C", 0.8333, 0.5, 0.3688], ["C", 0.0, 0.8333, 0.3688], ["C", 0.0, 0.3333, 0.3688], ["H", 0.1667, 0.6667, 0.3451], ["H", 0.3333, 0.0, 0.3451], ["H", 0.1667, 0.1667, 0.3451], ["H", 0.3333, 0.5, 0.3451], ["H", 0.5, 0.8333, 0.3451], ["H", 0.5, 0.3333, 0.3451], ["H", 0.6667, 0.6667, 0.3451], ["H", 0.8333, 0.0, 0.3451], ["H", 0.6667, 0.1667, 0.3451], ["H", 0.8333, 0.5, 0.3451], ["H", 0.0, 0.8333, 0.3451], ["H", 0.0, 0.3333, 0.3451], ["Si", 0.0015, 0.5031, 0.001], ["Si", 0.168, 0.8348, 0.0002], ["Si", 0.0008, 0.0053, 0.0003], ["Si", 0.1671, 0.3339, 0.9995], ["Si", 0.3365, 0.6682, 0.9993], ["Si", 0.3282, 0.1648, 0.0001], ["Si", 0.4989, 0.5002, 0.0006], ["Si", 0.67, 0.8365, 0.9994], ["Si", 0.5004, 0.0005, 0.0002], ["Si", 0.6655, 0.3346, 0.9994], ["Si", 0.835, 0.6706, 0.0001], ["Si", 0.8367, 0.1703, 0.9996], ["C", 0.1699, 0.6688, 0.0137], ["C", 0.334, 0.0008, 0.0139], ["C", 0.1663, 0.1691, 0.0144], ["C", 0.333, 0.5012, 0.0135], ["C", 0.5013, 0.8343, 0.0134], ["C", 0.4989, 0.3327, 0.0134], ["C", 0.6672, 0.6679, 0.0135], ["C", 0.8341, 0.0029, 0.0139], ["C", 0.6678, 0.1689, 0.013], ["C", 0.8325, 0.5015, 0.0134], ["C", 0.0013, 0.8366, 0.0136], ["C", 0.0021, 0.3362, 0.0139], ["Si", 0.1678, 0.6671, 0.0555], ["Si", 0.3333, 1.0, 0.0555], ["Si", 0.1664, 0.1671, 0.0557], ["Si", 0.3328, 0.5002, 0.0554], ["Si", 0.5, 0.8332, 0.0553], ["Si", 0.4999, 0.3329, 0.0553], ["Si", 0.6668, 0.6669, 0.0554], ["Si", 0.8334, 0.0005, 0.0554], ["Si", 0.6669, 0.1671, 0.0552], ["Si", 0.8325, 0.4999, 0.0554], ["Si", 0.0001, 0.834, 0.0554], ["Si", 0.0006, 0.3335, 0.0555], ["C", 0.1667, 0.5, 0.0694], ["C", 0.3333, 0.8333, 0.0694], ["C", 0.1667, 1.0, 0.0694], ["C", 0.3333, 0.3333, 0.0694], ["C", 0.5, 0.6667, 0.0694], ["C", 0.5, 0.1667, 0.0694], ["C", 0.6667, 0.5, 0.0694], ["C", 0.8333, 0.8333, 0.0694], ["C", 0.6667, 1.0, 0.0694], ["C", 0.8333, 0.3333, 0.0694], ["C", 0.0, 0.6667, 0.0694], ["C", 0.0, 0.1667, 0.0694], ["Si", 0.1667, 0.5, 0.1112], ["Si", 0.3333, 0.8333, 0.1112], ["Si", 0.1667, 1.0, 0.1112], ["Si", 0.3333, 0.3333, 0.1112], ["Si", 0.5, 0.6667, 0.1112], ["Si", 0.5, 0.1667, 0.1112], ["Si", 0.6667, 0.5, 0.1112], ["Si", 0.8333, 0.8333, 0.1112], ["Si", 0.6667, 1.0, 0.1112], ["Si", 0.8333, 0.3333, 0.1112], ["Si", 0.0, 0.6667, 0.1112], ["Si", 0.0, 0.1667, 0.1112], ["C", 0.1667, 0.6667, 0.1251], ["C", 0.3333, 0.0, 0.1251], ["C", 0.1667, 0.1667, 0.1251], ["C", 0.3333, 0.5, 0.1251], ["C", 0.5, 0.8333, 0.1251], ["C", 0.5, 0.3333, 0.1251], ["C", 0.6667, 0.6667, 0.1251], ["C", 0.8333, 0.0, 0.1251], ["C", 0.6667, 0.1667, 0.1251], ["C", 0.8333, 0.5, 0.1251], ["C", 0.0, 0.8333, 0.1251], ["C", 0.0, 0.3333, 0.1251], ["Si", 0.1667, 0.6667, 0.1668], ["Si", 0.3333, 0.0, 0.1668], ["Si", 0.1667, 0.1667, 0.1668], ["Si", 0.3333, 0.5, 0.1668], ["Si", 0.5, 0.8333, 0.1668], ["Si", 0.5, 0.3333, 0.1668], ["Si", 0.6667, 0.6667, 0.1668], ["Si", 0.8333, 0.0, 0.1668], ["Si", 0.6667, 0.1667, 0.1668], ["Si", 0.8333, 0.5, 0.1668], ["Si", 0.0, 0.8333, 0.1668], ["Si", 0.0, 0.3333, 0.1668], ["C", 1.0, 0.5, 0.1806], ["C", 0.1667, 0.8333, 0.1806], ["C", 0.0, 0.0, 0.1806], ["C", 0.1667, 0.3333, 0.1806], ["C", 0.3333, 0.6667, 0.1806], ["C", 0.3333, 0.1667, 0.1806], ["C", 0.5, 0.5, 0.1806], ["C", 0.6667, 0.8333, 0.1806], ["C", 0.5, 1.0, 0.1806], ["C", 0.6667, 0.3333, 0.1806], ["C", 0.8333, 0.6667, 0.1806], ["C", 0.8333, 0.1667, 0.1806], ["Si", 1.0, 0.5, 0.2224], ["Si", 0.1667, 0.8333, 0.2224], ["Si", 0.0, 0.0, 0.2224], ["Si", 0.1667, 0.3333, 0.2224], ["Si", 0.3333, 0.6667, 0.2224], ["Si", 0.3333, 0.1667, 0.2224], ["Si", 0.5, 0.5, 0.2224], ["Si", 0.6667, 0.8333, 0.2224], ["Si", 0.5, 1.0, 0.2224], ["Si", 0.6667, 0.3333, 0.2224], ["Si", 0.8333, 0.6667, 0.2224], ["Si", 0.8333, 0.1667, 0.2224], ["C", 0.1667, 0.6667, 0.2363], ["C", 0.3333, 0.0, 0.2363], ["C", 0.1667, 0.1667, 0.2363], ["C", 0.3333, 0.5, 0.2363], ["C", 0.5, 0.8333, 0.2363], ["C", 0.5, 0.3333, 0.2363], ["C", 0.6667, 0.6667, 0.2363], ["C", 0.8333, 0.0, 0.2363], ["C", 0.6667, 0.1667, 0.2363], ["C", 0.8333, 0.5, 0.2363], ["C", 0.0, 0.8333, 0.2363], ["C", 0.0, 0.3333, 0.2363], ["H", 0.1667, 0.6667, 0.2599], ["H", 0.3333, 0.0, 0.2599], ["H", 0.1667, 0.1667, 0.2599], ["H", 0.3333, 0.5, 0.2599], ["H", 0.5, 0.8333, 0.2599], ["H", 0.5, 0.3333, 0.2599], ["H", 0.6667, 0.6667, 0.2599], ["H", 0.8333, 0.0, 0.2599], ["H", 0.6667, 0.1667, 0.2599], ["H", 0.8333, 0.5, 0.2599], ["H", 0.0, 0.8333, 0.2599], ["H", 0.0, 0.3333, 0.2599], ["Y", 0.8332, 0.8221, 0.6718], ["O", 0.4533, 0.33, 0.7984], ["O", 0.8196, 0.1488, 0.6411], ["O", 0.1643, 0.8329, 0.641], ["Y", 0.3318, 0.4605, 0.9301], ["O", 0.9685, 0.9792, 0.9016], ["O", 0.2947, 0.8814, 0.6972], ["Y", 0.8193, 0.7853, 0.8098], ["O", 0.3152, 0.1537, 0.9643], ["O", 0.371, 0.4966, 0.7507], ["O", 0.1948, 0.2826, 0.8909], ["O", 0.9424, 0.3245, 0.8459], ["Y", 0.3062, 0.8687, 0.8716], ["O", 0.48, 0.3488, 0.9118], ["La", 0.7046, 0.1426, 0.8632], ["O", 0.3138, 0.882, 0.7969], ["Y", 0.5385, 0.9121, 0.8004], ["O", 0.3242, 0.6473, 0.6441], ["O", 0.8362, 0.8117, 0.76], ["O", 0.1694, 0.2276, 0.8224], ["Y", 0.1503, 0.4595, 0.8681], ["O", 0.0026, 0.5113, 0.9651], ["O", 0.1109, 0.6443, 0.8511], ["Y", 0.8595, 0.5587, 0.8602], ["O", 0.291, 0.0715, 0.853], ["O", 0.5629, 0.6605, 0.9112], ["Y", 0.6647, 0.5451, 0.9325], ["O", 0.9642, 0.2327, 0.7534], ["O", 0.5206, 0.8852, 0.7502], ["Y", 0.3648, 0.4843, 0.8007], ["O", 0.6725, 0.8407, 0.9636], ["Y", 0.2178, 0.0158, 0.6703], ["O", 0.7055, 0.4039, 0.7507], ["Y", 0.143, 0.4655, 0.7445], ["O", 0.3392, 0.1869, 0.6407], ["O", 0.9209, 0.5311, 0.6959], ["Y", 0.6356, 0.9982, 0.6686], ["O", 0.0121, 0.5143, 0.6393], ["La", 0.4195, 0.3169, 0.8634], ["O", 0.8609, 0.0042, 0.8281], ["Y", 0.4099, 0.2933, 0.7439], ["O", 0.1552, 0.4706, 0.6959], ["Y", 0.9264, 0.3412, 0.6694], ["O", 0.4588, 0.1195, 0.7543], ["Y", 0.9705, 0.2279, 0.8063], ["O", 0.7343, 0.6722, 0.853], ["O", 0.7011, 0.6372, 0.7082], ["Y", 0.9745, 0.0183, 0.7369], ["O", 0.3436, 0.6696, 0.9616], ["O", 0.1704, 0.3318, 0.9629], ["La", 0.6991, 0.1624, 0.7416], ["O", 0.8389, 0.678, 0.9635], ["O", 0.6622, 0.3425, 0.8493], ["Y", 0.3178, 0.8909, 0.7436], ["O", 0.8496, 0.1844, 0.9636], ["O", 0.8159, 0.1672, 0.9052], ["O", 0.1544, 0.4833, 0.7949], ["O", 0.6622, 0.3353, 0.9616], ["Y", 0.6167, 0.7391, 0.7409], ["Y", 0.102, 0.6729, 0.8036], ["Y", 0.6727, 0.3556, 0.7995], ["O", 0.1906, 0.1139, 0.7582], ["O", 0.3844, 0.3057, 0.6976], ["O", 0.8172, 0.6533, 0.6424], ["O", 0.1417, 0.818, 0.9042], ["O", 0.7048, 0.1559, 0.7989], ["O", 0.4829, 0.9971, 0.6407], ["Y", 0.2567, 0.0728, 0.8022], ["O", 0.4925, 0.496, 0.9645], ["La", 0.6405, 0.4271, 0.6746], ["Y", 0.5568, 0.714, 0.8658], ["O", 0.7529, 0.9351, 0.7096], ["O", 0.5065, 0.4984, 0.6421], ["Y", 0.877, 0.6181, 0.7339], ["O", 0.164, 0.8282, 0.964], ["Y", 0.0582, 0.0468, 0.858], ["O", 0.7171, 0.2041, 0.6941], ["O", 0.4914, 0.0234, 0.9007], ["Y", 0.0084, 0.8562, 0.9355], ["Y", 0.1645, 0.6752, 0.6718], ["O", 0.0262, 0.9148, 0.7029], ["O", 0.3398, 0.6993, 0.8983], ["Y", 0.3116, 0.433, 0.6681], ["Y", 0.5316, 0.8534, 0.9333], ["O", 0.003, 0.0149, 0.9641], ["O", 0.1072, 0.6626, 0.7521], ["O", 0.1313, 0.3165, 0.6415], ["O", 0.5219, 0.8908, 0.8481], ["O", 0.0825, 0.4398, 0.9142], ["O", 0.3781, 0.5189, 0.8492], ["O", 0.6736, 0.8416, 0.6428], ["Y", 0.4671, 0.1553, 0.936], ["Y", 0.1662, 0.6628, 0.9329], ["O", 0.0524, 0.8866, 0.8186], ["O", 0.4997, 0.9995, 0.9636], ["O", 0.8604, 0.5771, 0.8066], ["O", 0.5705, 0.7173, 0.796], ["Y", 0.0007, 0.1651, 0.9291], ["Y", 0.8547, 0.3546, 0.9339], ["O", 0.8325, 0.5212, 0.9072], ["O", 0.7007, 0.3304, 0.6394], ["O", 0.0105, 0.9872, 0.6429]]}, "definitions": "The barrier for holes is the channel's valence edge less the insulator's, and that for electrons is the insulator's conduction edge less the channel's. By our own rule, the glass's valence edge passes over one filled level for every 20 anions, which in oxides usually puts it 0.2 to 0.7 eV under the highest, and with nitrogen can put it further. Its conduction edge passes over up to as many empty levels that are spread over fewer than ten atoms.", "notes_on_the_results": {"caveats": ["Half or more of this design's stacks partly crystallised, so its mean barriers aren't those of a wholly amorphous insulator."]}, "run_times": ["r²SCAN and HSE06 on the channel's crystal (8 atoms): 8 s on 16 vCPUs (Intel Xeon).", "melt, quench and vibrations of the glass with PET-MAD, 6 runs (100 atoms): 885 to 1,551 s each on 4 vCPUs (AMD EPYC, Intel Xeon).", "r²SCAN relaxation of the glass in the DFT code, 6 runs (100 atoms): 104 to 495 s each on 16 vCPUs (AMD EPYC, Intel Xeon).", "levels of the glass in the DFT code, once with HSE06 and twice with dielectric-dependent PBE0, 6 runs (100 atoms): 211 to 516 s each on 16 vCPUs (AMD EPYC, Intel Xeon).", "melt and quench of the insulator on the channel with PET-MAD, 10 runs (270 atoms): 835 to 1,070 s each on 16 vCPUs (AMD EPYC, Intel Xeon).", "r²SCAN relaxation of the stack in the DFT code, 10 runs (366 atoms): 202 to 827 s each on 16 vCPUs (Intel Xeon)."]}